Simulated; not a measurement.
{"formula": "C5H12CuIN2S", "space_group": "P-1", "property": "Seebeck coefficient against doping and temperature", "of": {"carriers": "electrons"}, "method": {"name": "Boltzmann equation at a constant relaxation time, on r²SCAN's bands with spin–orbit coupling and without rVV10", "program": "The DFT code and BoltzTraP2 26.3.1", "known_error": "In our only tests with gaps over 1 eV in r²SCAN, on three oxides and TiCoSb, whose gaps reach 2.2 eV, it fell short of all 14 measured coefficients, typically by a third. Our checks add no k-points between the lines that a note describes, so a value can occasionally be off by several times what they show, above all where many bands cross near an edge, as in a supercell."}, "notes": ["Each mass is that of one parabolic band with as many electrons and the same conductivity or Seebeck coefficient.", "The values without an axis are for grains of all orientations side by side. In so low a symmetry the axes are the conductivity's principal ones, which are found anew at each doping and temperature.", "While one sign of carrier conducts, the coefficient depends on how the relaxation time changes with energy, and not on its length. The second set of values has scattering in proportion to the density of states, which in doped crystals missed measurements by more, nearly always falling short, and sometimes had the wrong sign.", "The highest power factor is sought among the dopings of 10¹⁷ to 10²¹ per cm³ that give the coefficient the carriers' own sign, and leave the Fermi level within 0.5 eV of the gap.", "Doping only moves the Fermi level in the static crystal's bands, which is crude at 10²¹ per cm³. Phonon drag and polarons are left out, and whether the crystal can be so doped or so heated isn't calculated.", "The remaining notes are on the crystal's structure and ground state.", "r²SCAN binds monovalent Cu in halides too weakly against divalent Cu and the metal, by 0.3 to 0.5 eV for each Cu atom in our tests against measurement. So it makes the real CuCl, CuBr and CuI unstable, and halides with less Cu too stable.", "r²SCAN+rVV10 puts Cu's and Ag's filled d levels too high, so such a compound's gap is typically 0.6 to 1.1 eV too narrow, and can close."], "structure": {"cell": {"a": 5.83, "b": 7.522, "c": 11.265, "alpha": 103.64, "beta": 94.93, "gamma": 89.76}, "sites": [["N", "2i", 0.0206, 0.3124, 0.1802], ["N", "2i", 0.1046, 0.202, 0.5711], ["H", "2i", 0.0109, 0.9691, 0.8256], ["H", "2i", 0.029, 0.4075, 0.8147], ["H", "2i", 0.059, 0.253, -0.0095], ["H", "2i", 0.0612, 0.379, 0.3735], ["H", "2i", 0.2311, 0.83, 0.7531], ["H", "2i", 0.2309, 0.8801, 0.9165], ["H", "2i", 0.2406, 0.5106, 0.7469], ["H", "2i", 0.2408, 0.5622, 0.9104], ["H", "2i", 0.272, 0.4065, 0.0848], ["H", "2i", 0.2805, 0.167, 0.0811], ["H", "2i", 0.2794, 0.47, 0.3017], ["H", "2i", 0.2734, 0.2305, 0.3], ["Cu", "2i", 0.4057, 0.1072, 0.5978], ["C", "2i", 0.0879, 0.7918, 0.467], ["C", "2i", 0.1242, 0.8548, 0.8297], ["C", "2i", 0.1342, 0.5299, 0.8236], ["C", "2i", 0.1697, 0.2824, 0.076], ["C", "2i", 0.1705, 0.3511, 0.298], ["S", "2i", 0.3565, 0.7817, 0.5235], ["I", "2i", 0.4166, 0.8146, 0.1743]], "relaxed_in": "r²SCAN+rVV10", "starting_structure": "a measured one from the Crystallography Open Database"}, "values": {"net_doping_per_cm3": [1e+18, 1e+19, 1e+20, 1e+21], "seebeck_coefficient_microvolt_per_K": {"300 K": [-645, -447, -254, -77], "600 K": [-718, -520, -322, -130], "900 K": [-759, -561, -363, -169]}, "seebeck_coefficient_with_scattering_by_density_of_states_microvolt_per_K": {"300 K": [-555, -358, -176, -47], "600 K": [-682, -484, -291, -129], "900 K": [-747, -549, -353, -172]}, "seebeck_coefficient_by_axis_microvolt_per_K": {"best conducting": {"300 K": [-660, -462, -268, -82], "600 K": [-723, -524, -326, -130], "900 K": [-761, -562, -364, -170]}, "second": {"300 K": [-625, -427, -233, -56], "600 K": [-695, -497, -299, -106], "900 K": [-732, -534, -336, -143]}, "third": {"300 K": [-620, -423, -234, -96], "600 K": [-746, -548, -352, -179], "900 K": [-797, -598, -401, -205]}}, "conductivity_over_relaxation_time_1e18_per_ohm_m_s": {"300 K": [0.0078, 0.078, 0.73, 5.1], "600 K": [0.0048, 0.048, 0.47, 3.7], "900 K": [0.0037, 0.036, 0.36, 3.1]}, "conductivity_over_relaxation_time_by_axis_1e18_per_ohm_m_s": {"best conducting": {"300 K": [0.014, 0.14, 1.3, 10], "600 K": [0.0091, 0.091, 0.89, 7.2], "900 K": [0.007, 0.07, 0.69, 6.0]}, "second": {"300 K": [0.0072, 0.071, 0.66, 3.7], "600 K": [0.0037, 0.037, 0.36, 2.5], "900 K": [0.0025, 0.025, 0.24, 1.9]}, "third": {"300 K": [0.0026, 0.026, 0.23, 1.4], "600 K": [0.0016, 0.016, 0.16, 1.3], "900 K": [0.0014, 0.014, 0.14, 1.4]}}, "fermi_level_above_the_conduction_band_bottom_eV": {"300 K": [-0.13, -0.07, -0.01, 0.08], "600 K": [-0.33, -0.21, -0.09, 0.05], "900 K": [-0.54, -0.36, -0.18, 0.02]}, "conductivity_mass_in_electron_masses": {"300 K": [3.6, 3.6, 3.8, 5.6], "600 K": [5.9, 5.9, 6.0, 7.6], "900 K": [7.7, 7.7, 7.8, 9.1]}, "seebeck_mass_in_electron_masses": {"300 K": [3.2, 3.2, 3.3, 2.7], "600 K": [2.9, 2.8, 2.8, 2.5], "900 K": [2.6, 2.6, 2.6, 2.4]}, "highest_power_factor_over_relaxation_time_1e10_W_per_m_K2_s": {"300 K": 5.6, "600 K": 7.3, "900 K": 8.9}, "doping_at_that_power_factor_per_cm3": {"300 K": 3e+20, "600 K": 5e+20, "900 K": 8e+20}, "seebeck_coefficient_at_that_power_factor_microvolt_per_K": {"300 K": -178, "600 K": -190, "900 K": -188}, "gap_of_these_bands_eV": 3.16}, "ground_state": {"method": "r²SCAN+rVV10", "program": "dft", "energy_above_hull_meV_per_atom": 159, "magnetic_order": "none"}, "notes_on_the_results": {"notes": ["The bands have a gap of 3.16 eV, against a gap of 3.18 eV without spin–orbit coupling.", "Within 0.3 eV of their bottom, the conduction bands have minima at Γ (one valley), at the zone-boundary point k = (0, 0.5, 0) (one valley, 0.11 eV higher), at the zone-boundary point k = (0.5, 0, −0.5) (one valley, 0.11 eV higher) and at the zone-boundary point k = (0.5, 0, −0.5) (one valley, 0.28 eV higher). Here k is in the reciprocal axes of the conventional cell. Valleys with a barrier of under 15 meV between them count as one. Where two bands cross, the interpolation can make the crossing look like a valley.", "The sums count the calculated bands' states within 1.2 eV of the band edges, with BoltzTraP2's limit on the Fermi function's argument (fd._FD_XMAX) set to 60. For the second set, our script finds the mean squared velocity at each energy in bins of 0.005 meV, on up to eight randomly shifted k-meshes.", "BoltzTraP2 interpolated the bands from 441 k-points that symmetry leaves distinct, and misses further points near the edges by about 1 meV. The crystal's lattice planes lie up to 10.9 Å apart, so each k-point near a band edge was put on a line of 12 across the zone, at right angles to those planes. As a check, the sums were repeated with lines of half as many, and with a Fourier series that is smoother from one line to the next, each time with other random shifts. That changes the given tables of Seebeck coefficients and conductivities by 1% or less, with a coefficient's size taken as at least 86 μV/K and at most 500.", "The remaining notes are on the crystal's structure and ground state.", "Its volume ends 7% smaller than in the measured structure from which it began. The calculation leaves out thermal and zero-point expansion."]}, "run_times": {"this_property": ["r²SCAN single point, 2 runs (44 atoms): 4 s (24 k-points) and 10 s (90 k-points) on 16 vCPUs (AMD EPYC).", "r²SCAN single point with band energies, 2 runs (44 atoms, 24 k-points): 9 s (bands at 36 k-points) and 11 s (bands at 110 k-points) on 16 vCPUs.", "r²SCAN+SOC single point with band energies, 2 runs (44 atoms, 24 k-points): 72 s (bands at 46 k-points) and 2.4 min (bands at 130 k-points) on 16 vCPUs (Intel Xeon).", "r²SCAN+SOC single point with band energies, 2 runs (44 atoms, 24 k-points): 4.4 min (bands at 155 k-points) and 11 min (bands at 156 k-points) on 16 vCPUs (Intel Xeon).", "BoltzTraP2, band interpolation and Boltzmann transport, 3 runs (44 atoms, 13 bands): from 12 s to 16 s (both of those: 441 irreducible k-points) on 4 vCPUs (AMD EPYC), summing to 41 s.", "BoltzTraP2, band interpolation and search for valleys (44 atoms, 13 bands, 136 irreducible k-points): 2 s on 4 vCPUs (AMD EPYC).", "Together these used 5.3 vCPU-hours."]}}